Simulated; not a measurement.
{"formula": "MgHf2O5", "space_group": "Cmcm", "property": "refractive index and optical absorption", "method": {"name": "r²SCAN by independent particles, moved to HSE06's gap, without excitons, local fields, phonons or spin–orbit coupling", "program": "dft", "known_error": "In our tests on 54 crystals with direct gaps over 1.2 eV, it missed the refractive index measured below the gap by 3% on average, while Abbe numbers were about a quarter too high, and absorption near the edge was often only half the measured."}, "notes": ["The onsets share the error of HSE06's gap. In our tests on 19 crystals other than halides to which it gave over 6 eV, HSE06 missed the measured gap, mostly an edge of absorption, by 0.65 eV on average, and was usually too narrow.", "The remaining notes are on the crystal's structure and ground state.", "The gap in r²SCAN is typically 20 to 30% too narrow, by our tests."], "structure": {"cell": {"a": 3.953, "b": 10.297, "c": 10.407}, "sites": [["Mg", "4c", 0, 0.1854, 0.25], ["Hf", "8f", 0, 0.1369, 0.5684], ["O", "4c", 0, 0.7718, 0.25], ["O", "8f", 0, 0.049, 0.1136], ["O", "8f", 0, 0.3063, 0.0672]], "relaxed_in": "r²SCAN", "starting_structure": "a guess, made by putting other elements into another crystal's structure, and relaxing or resizing it with learned potentials"}, "values": {"refractive_index_at_long_wavelengths": 1.86, "electronic_permittivity": 3.47, "refractive_index_at_589_nm": 1.89, "refractive_index_at_589_nm_by_polarisation": {"along a": 1.87, "along b": 1.92, "along c": 1.87}, "birefringence_at_long_wavelengths": 0.051, "birefringence_at_589_nm": 0.054, "abbe_number": 50, "onset_of_direct_absorption_at_1_per_μm_eV": 6.69, "onset_above_band_gap_eV": 0.24, "onset_of_direct_absorption_at_10_per_μm_eV": 7.06, "direct_absorption_at_589_nm_per_μm": 0, "efficiency_of_an_ideal_solar_cell_0.5_μm_thick_by_direct_absorption_percent": 0.0}, "ground_state": {"method": "r²SCAN", "program": "dft", "energy_above_hull_meV_per_atom": 42, "magnetic_order": "none"}, "notes_on_the_results": {"notes": ["Every transition is moved up by 1.04 eV, which makes the least direct gap 6.45 eV, as in HSE06. That is also its band gap.", "The transition across r²SCAN's least direct gap, at Γ, is allowed: its Kane energy 2|p|²/m is 1.3 eV, as a mean over polarisations (0.00 along a, 0.00 along b and 3.8 along c).", "Some polarisation reaches 1 per μm at 6.49 eV, and at 7.04 eV all of them do, a spread of 0.56 eV. By axis, it is first reached at 6.70 eV along a, 7.04 eV along b and 6.49 eV along c.", "Up to 13 eV, the mean ε₂, smoothed, has peaks of 5.2 at 8.4 eV and 4.2 at 12.2 eV."]}, "run_times": {"this_property": ["HSE06 single point with band energies (16 atoms, 24 k-points, bands at 2 k-points): 48 s on 16 vCPUs (AMD EPYC).", "r²SCAN single point with independent-particle optics, 2 runs (16 atoms, 80 k-points): 22 s (1 k-point for the optics, 50 empty bands) and 5.4 min (67 empty bands) on 4 vCPUs (AMD EPYC).", "Together these used 36 vCPU-minutes."]}}